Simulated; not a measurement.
{"formula": "KCd2RhF8", "space_group": "P2/m", "property": "refractive index and optical absorption", "method": {"name": "r²SCAN by independent particles, moved to HSE06's gap, without excitons, local fields, phonons or spin–orbit coupling", "program": "dft", "known_error": "In our tests on 54 crystals with direct gaps over 1.2 eV, it missed the refractive index measured below the gap by 3% on average, while Abbe numbers were about a quarter too high, and absorption near the edge was often only half the measured."}, "notes": ["If this gap lies between the filled and the empty d levels of Rh, excitations within that shell can absorb light far below it.", "The onsets share the error of HSE06's gap. In our tests on 13 compounds of Ru, Rh or Os without moments, to which it gave under 2.3 eV, HSE06's gap was always wider than the measured one, by 0.35 eV on average.", "Coordinates of k are in the reciprocal axes of the conventional cell.", "The remaining notes are on the crystal's structure and ground state.", "In our tests on compounds of Rh, Ir, Pd, Pt or Au with oxygen or a halogen, the gap in r²SCAN was typically 30 to 50% narrower than HSE06's, which may itself be too wide."], "caution": "Some of these results are doubtful; see the notes after them.", "values": {"refractive_index_at_long_wavelengths": 1.58, "electronic_permittivity": 2.51, "refractive_index_at_589_nm": 1.6, "refractive_index_at_589_nm_by_polarisation": {"at 13° from a": 1.58, "along b": 1.6, "at 12° from c": 1.62}, "birefringence_at_long_wavelengths": 0.034, "birefringence_at_589_nm": 0.037, "abbe_number": 45, "onset_of_direct_absorption_at_1_per_μm_eV": 4.17, "onset_above_band_gap_eV": 0.3, "onset_of_direct_absorption_at_10_per_μm_eV": 6.81, "direct_absorption_at_589_nm_per_μm": 0, "efficiency_of_an_ideal_solar_cell_0.5_μm_thick_by_direct_absorption_percent": 0.0}, "structure": {"cell": {"a": 4.817, "b": 7.139, "c": 5.131, "beta": 89.57}, "sites": [["K", "1a", 0, 0, 0], ["Cd", "2l", 0.5, 0.2529, 0.5], ["Rh", "1b", 0, 0.5, 0], ["F", "2m", 0.4296, 0, 0.7373], ["F", "2n", 0.3289, 0.5, 0.7556], ["F", "4o", 0.1446, 0.3035, 0.2357]], "relaxed_in": "r²SCAN", "starting_structure": "a calculated one from the Alexandria database"}, "ground_state": {"method": "r²SCAN", "program": "dft", "energy_above_hull_meV_per_atom": 68, "magnetic_order": "none"}, "notes_on_the_results": {"notes": ["Every transition is moved up by 1.84 eV, which makes the least direct gap 3.91 eV, as in HSE06. The band gap in HSE06 is 3.87 eV, and without phonons nothing is absorbed between the two.", "The transition across r²SCAN's least direct gap, at the zone-boundary point k = (0.5, 0, 0.5), is forbidden or nearly so: its Kane energy 2|p|²/m is under 0.01 eV. No transition at that point up to 3.0 eV higher has a mean Kane energy of 1 eV.", "Some polarisation reaches 1 per μm at 4.13 eV, but from 4.98 to 5.57 eV none does, and only at 6.17 eV do they all. The first polarisation lies at 39° from a and the last along b, 90° apart. In between, the strongest absorption falls back to 0.08 per μm, at 5.02 eV.", "Up to 11 eV, the mean ε₂, smoothed by 0.1 eV, has peaks of 0.27 at 4.4 eV, 2.8 at 7.3 eV and 2.5 at 9.0 eV.", "Spin–orbit coupling, which is left out, narrows the band gap by 0.05 eV, and may move the onsets by as much.", "A weaker band lies below the main absorption, and the onset at 1 per μm may be either's."]}, "run_times": {"this_property": ["HSE06 single point with band energies (12 atoms, 60 k-points, bands at 7 k-points): 23 s on 16 vCPUs (Intel Xeon).", "r²SCAN single point with independent-particle optics (12 atoms, 96 k-points, 48-point k-mesh for the optics, 104 bands, k·p interpolation between the k-points): 87 s on 4 vCPUs (Intel Xeon).", "r²SCAN single point with independent-particle optics (12 atoms, 96 k-points, 1 k-point for the optics, 23 empty bands): 29 s on 4 vCPUs (Intel Xeon).", "Together these used 14 vCPU-minutes."]}}